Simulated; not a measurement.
{"title": "HCl turning PH₂ into PH₃, on bare GaP(110) (after 2 HCl)", "sort": "an anion's removal by an acid", "process": "chemical etching, by neutral molecules or atoms in a vacuum, with no ions, light or solvent", "equation": "*Ga + *PH₂ + HCl(g) → *Ga–Cl + PH₃(g)", "notation": "A star marks an atom that is bound to the rest of the solid, a dot a dangling bond, and (g) one molecule or atom in the gas. A cation is written with every halogen that touches it, shared ones included, and without its other anions, so that isn't its valence.", "surface": "bare GaP(110). The surface had already been through *Ga + *P + HCl(g) → *Ga–Cl + *P–H. Then came *Ga + *PH + HCl(g) → *Ga–Cl + *PH–H. Each earlier step gave the lowest such product that a search found, whatever its barrier.", "molecules": ["HCl, hydrogen chloride"], "series": [{"series": "A molecule parts over two of the surface's atoms (the etchant: HCl; the proton's relay: none; the earlier steps: 2 × HCl on one anion; the atoms to which its halves are drawn: a cation and PH₂)", "what_changes": "the surface and its site", "here": "bare GaP(110); Ga and PH₂"}, {"series": "A molecule parts over two of the surface's atoms (the etchant: HX; the proton's relay: none; the surface: bare GaP(110); the earlier steps: 2 × HX on one P; the atoms to which its halves are drawn: Ga and PH₂)", "what_changes": "the halogen X", "here": "Cl"}], "method": {"slab": "The slab was cut from the bulk crystal, with 5 atomic layers and a bare, relaxed back. The lowest 2 are held. For this record DFT relaxed all but the 24 held atoms of the slab's 64 (Ga₃₀P₃₀H₂Cl₂), in a periodic cell of 11.53 by 10.87 Å at 90° (1.25 nm²) that is 25 Å high.", "dft": "Plane-wave PAW DFT, with a cutoff of 510 eV (around which the plane waves fade out), a 2×2 mesh of k-points shifted from Γ by 0.5 and 0.5 of a step, Gaussian smearing of 0.01 eV and a dipole correction. Each gas is one molecule in a box, at the same cutoff. Structures were converged on r²SCAN+rVV10's own forces, to 0.03 eV/Å unless a doubt says otherwise, by our optimiser, in which a learned potential only chooses the next point. Each energy is then a single point with a search for lower electronic states, magnetic ones included. The values in HSE06-D3(BJ), rev-vdW-DF2, RPBE and ωB97M-V are such single points on r²SCAN+rVV10's structures, and not those methods' own minima or saddles. RPBE has no dispersion term, so can put a state that dispersion binds, as it does a large adsorbed molecule, far too high.", "search": "Paths were searched with the potential PET-MAD (PET-MAD-S 1.6, learned from r²SCAN without spin), with D3(BJ) added. From 5 choices of reacting atoms it relaxed 299 poses with the bonds half made, tried to climb from 23 of them to saddles, and drove the bonds from 78 other starts, and found 3 paths, repeats included. The choices were of these sorts: over two bonded atoms; over two atoms that aren't bonded. 4 of the lowest paths were then tried in DFT. The record gives one that runs downhill from the gas if there is one, and otherwise the lowest, preferring those without side reactions. Each saddle has a negative curvature in DFT, and was followed down on both sides. A lower path, or another reaction altogether, may exist. Any barrier between the gas and the path's start wasn't searched for in DFT. Beside those counts, a second search from 29 new starts, with another learned potential, offered DFT two further paths. The lowest product was also sought by a second search, from new starts.", "zero_point_terms": "They are harmonic, from the vibrations of 13 atoms at and around the reacting bonds, with all the others held.", "warnings": "The optimiser's points go through the program's interface for dynamics, which can warn of a trajectory's energy whenever the search jumps to an unrelated structure. A real change of electronic state at a given structure shows against its single point, and is then listed as a doubt."}, "known_errors": ["This sort of step hasn't been checked against measurements. Where 17 saddles from the same search were set against experiments, mostly for small molecules on silicon and metals, r²SCAN+rVV10's energy from the gas was off by 0.38 eV on average (70% of their mean size), and too low in 16.", "In a random 44 steps with a whole barrier, a harder search from another seed moved that by a mean 0.04 eV (3%), and lowered no highest saddle by over 0.05 eV, but in two it found only a barrier 0.3 or 0.5 eV (5 or 48%) higher. Of eight with a partial or stray path, it lowered one by 1.05 eV (75% of those barriers' mean). Of 11 with no barrier, it gave a saddle in one. ", "Energies are electronic ones, extrapolated to no smearing, with no zero-point, thermal or entropy terms and no spin–orbit coupling. They hold for this slab and coverage, and the slab's size wasn't varied for this case.", "A surface that earlier steps prepared may not be in its lowest form. "], "doubts": ["Some of these results are doubtful; see the notes after them."], "reacting_bonds": {"mechanism_searched": "The molecule's Cl goes to Ga. Its H goes to PH₂, which leaves as PH₃.", "site_and_mechanism": "over two bonded atoms", "bonds_to_form": ["Ga49–Cl65", "P55–H66"], "bonds_to_break": ["Cl65–H66"], "bonds_free_to_break_or_stay": ["P55–Ga40", "P55–Ga49"]}, "outcome": "Two saddles were found on the path. The step's largest rise is from intermediate 1 to the products apart.", "values": [{"quantity": "barrier", "definition": "The energy of saddle 2 less that of intermediate 1. It's the path's largest rise from a minimum to a later saddle. Each method takes its own largest such value, among the sound states that it calculated, so in RPBE it's from the path's start to saddle 2.", "eV": {"r²SCAN+rVV10": 0.77, "HSE06-D3(BJ)": 0.83, "rev-vdW-DF2": 0.7, "RPBE": 0.84, "ωB97M-V": 0.88}, "agreement": "The slab's 4 methods with dispersion span 0.18 eV, or 23% of r²SCAN+rVV10's value.", "zero_point_term_to_add_eV": {"r²SCAN+rVV10": -0.08}}, {"quantity": "saddle's energy from the gas", "definition": "The energy of saddle 1 less that of the reactants apart. It's negative where the saddle lies below the gas's level. Each method takes its own largest such value, among the sound states that it calculated, so in HSE06-D3(BJ), rev-vdW-DF2, RPBE and ωB97M-V it's from the reactants apart to saddle 2.", "eV": {"r²SCAN+rVV10": 0.36, "HSE06-D3(BJ)": 0.38, "rev-vdW-DF2": 0.31, "RPBE": 0.82, "ωB97M-V": 0.5}, "agreement": "The slab's 4 methods with dispersion agree on the sign, and span 0.19 eV, or 53% of r²SCAN+rVV10's value. RPBE, without dispersion, has the same sign as r²SCAN+rVV10.", "zero_point_term_to_add_eV": {"r²SCAN+rVV10": 0.03}}, {"quantity": "reverse barrier", "definition": "The energy of saddle 2 less that of the path's end. It's the largest such rise on the way back from the path's end, as far as the lowest form of the whole adsorbed gas.", "eV": {"r²SCAN+rVV10": 0.7, "HSE06-D3(BJ)": 0.7, "rev-vdW-DF2": 0.65, "RPBE": 0.67, "ωB97M-V": 0.89}, "agreement": "The slab's 4 methods with dispersion span 0.24 eV, or 34% of r²SCAN+rVV10's value.", "zero_point_term_to_add_eV": {"r²SCAN+rVV10": -0.1}}, {"quantity": "largest rise", "definition": "Each method's own largest rise from one state to a later one, between the reactants and the products, among the states that it calculated. In r²SCAN+rVV10 it's from intermediate 1 to the products apart. In r²SCAN+rVV10 its surface after the step lies 1.35 eV above the lowest product found, so a better way to the gas may need up to that much less.", "eV": {"r²SCAN+rVV10": 1.09, "HSE06-D3(BJ)": 1.33, "rev-vdW-DF2": 0.88, "RPBE": 0.84, "ωB97M-V": 1.01}, "agreement": "The slab's 4 methods with dispersion span 0.45 eV, or 41% of r²SCAN+rVV10's value.", "zero_point_term_to_add_eV": {"r²SCAN+rVV10": -0.06}}, {"quantity": "adsorption energy", "definition": "The energy of intermediate 1 less that of the reactants apart. It's negative where the gas binds, before it reacts. Only places near the reacting sites were searched.", "eV": {"rev-vdW-DF2": -0.39, "RPBE": 0.14, "ωB97M-V": -0.38}, "zero_point_term_to_add_eV": {"r²SCAN+rVV10": 0.05}}, {"quantity": "reaction energy", "definition": "The energy of the products apart less that of the reactants apart. It's negative where the step releases energy. The surface after was relaxed from this path's end, and may not be in its lowest form.", "eV": {"r²SCAN+rVV10": 0.64, "HSE06-D3(BJ)": 0.88, "rev-vdW-DF2": 0.49, "RPBE": 0.19, "ωB97M-V": 0.62}, "agreement": "The slab's 4 methods with dispersion agree on the sign, and span 0.39 eV, or 61% of r²SCAN+rVV10's value. RPBE, without dispersion, has the same sign as r²SCAN+rVV10.", "zero_point_term_to_add_eV": {"r²SCAN+rVV10": -0.01}}, {"quantity": "reaction energy to the lowest product found", "definition": "The same equation's energy, to the lowest product of a separate search over sites and conformers, which a learned potential proposed and DFT relaxed. No path to that product was calculated. This case's series take this value. Its route or site: over two atoms that aren't bonded. In it Ga40 is bonded to P46, P44, P34 and Cl65; Ga49 is bonded to Cl61, P59, P43 and Cl65; Ga51 is bonded to Cl63, P57, P45 and Cl65; Cl65 is bonded to Ga40, Ga51 and Ga49.", "eV": {"r²SCAN+rVV10": -0.71, "HSE06-D3(BJ)": -0.53, "rev-vdW-DF2": -0.75, "RPBE": -0.85, "ωB97M-V": -0.8}, "agreement": "The slab's 4 methods with dispersion agree on the sign, and span 0.27 eV, or 38% of r²SCAN+rVV10's value. RPBE, without dispersion, has the same sign as r²SCAN+rVV10."}, {"quantity": "reaction energy before anything leaves", "definition": "The energy of the path's end less that of the reactants apart.", "eV": {"r²SCAN+rVV10": -0.38, "HSE06-D3(BJ)": -0.32, "rev-vdW-DF2": -0.34, "RPBE": 0.15, "ωB97M-V": -0.39}, "agreement": "The slab's 4 methods with dispersion agree on the sign, and span 0.07 eV, or 18% of r²SCAN+rVV10's value. RPBE, without dispersion, has the opposite sign to r²SCAN+rVV10.", "zero_point_term_to_add_eV": {"r²SCAN+rVV10": 0.07}}, {"quantity": "desorption energy of what leaves", "definition": "The energy of the products apart less that of the path's end. It includes the surface's relaxation afterwards, and no barrier to it was searched for. In r²SCAN+rVV10 its surface after the step lies 1.35 eV above the lowest product found, so a better way to the gas may need up to that much less.", "eV": {"r²SCAN+rVV10": 1.02, "HSE06-D3(BJ)": 1.2, "rev-vdW-DF2": 0.83, "RPBE": 0.03, "ωB97M-V": 1.01}, "agreement": "The slab's 4 methods with dispersion agree on the sign, and span 0.37 eV, or 36% of r²SCAN+rVV10's value.", "zero_point_term_to_add_eV": {"r²SCAN+rVV10": -0.08}}], "rate_constants": {"about": "log₁₀ of rates in s⁻¹ over one saddle at one site, by harmonic transition-state theory. Each takes its method's energies, and r²SCAN+rVV10's quantum vibrations of the atoms that the zero-point terms cover, with those under 50 cm⁻¹ raised to that. The spread is that of the methods with dispersion. It isn't the whole error, since tunnelling, other paths, anharmonic motion and the other atoms' entropy are left out. None is given where a barrier is too low for the theory, or from a molecule that the method binds by under 3kT. They haven't been checked against measurements, and aren't rates of growth or etching.", "tables": [{"of": "From the gas over saddle 1. It's for a free site and an ideal gas at 1 Torr, and holds while adsorbed molecules mostly desorb again. None is given where they would mostly fill the site. The products lie above this saddle, so the whole step can be far slower. In HSE06-D3(BJ), RPBE and ωB97M-V another of the path's rises is larger, so there the step can be slower than this.", "rates": [{"celsius": 25, "log10_per_second": {"r²SCAN+rVV10": -3.8, "HSE06-D3(BJ)": -3.5, "rev-vdW-DF2": -2.6, "RPBE": -8.8, "ωB97M-V": -4.8}, "spread_in_decades": 2.2}, {"celsius": 250, "log10_per_second": {"r²SCAN+rVV10": -0.9, "HSE06-D3(BJ)": -0.7, "rev-vdW-DF2": -0.3, "RPBE": -3.8, "ωB97M-V": -1.5}, "spread_in_decades": 1.2}, {"celsius": 600, "log10_per_second": {"r²SCAN+rVV10": 0.8, "HSE06-D3(BJ)": 0.9, "rev-vdW-DF2": 1.2, "RPBE": -1.0, "ωB97M-V": 0.4}, "spread_in_decades": 0.8}]}, {"of": "From intermediate 1 over saddle 2. The molecule can desorb instead, so this doesn't rank gases by how readily they react. The products lie above this saddle, so the whole step can be far slower.", "rates": [{"celsius": 25, "log10_per_second": {"r²SCAN+rVV10": 1.2, "HSE06-D3(BJ)": 0.2, "rev-vdW-DF2": 2.3, "RPBE": null, "ωB97M-V": -0.7}, "spread_in_decades": 3.0}, {"celsius": 250, "log10_per_second": {"r²SCAN+rVV10": 6.3, "HSE06-D3(BJ)": 5.7, "rev-vdW-DF2": 6.9, "RPBE": null, "ωB97M-V": 5.2}, "spread_in_decades": 1.7}, {"celsius": 600, "log10_per_second": {"r²SCAN+rVV10": 9.1, "HSE06-D3(BJ)": 8.7, "rev-vdW-DF2": 9.4, "RPBE": null, "ωB97M-V": 8.4}, "spread_in_decades": 1.0}]}, {"of": "Backwards from the path's end over saddle 2. The molecule can desorb instead, so this doesn't rank gases by how readily they react.", "rates": [{"celsius": 25, "log10_per_second": {"r²SCAN+rVV10": 2.1, "HSE06-D3(BJ)": 2.1, "rev-vdW-DF2": 2.9, "RPBE": null, "ωB97M-V": -1.2}, "spread_in_decades": 4.1}, {"celsius": 250, "log10_per_second": {"r²SCAN+rVV10": 6.4, "HSE06-D3(BJ)": 6.4, "rev-vdW-DF2": 6.9, "RPBE": null, "ωB97M-V": 4.5}, "spread_in_decades": 2.4}, {"celsius": 600, "log10_per_second": {"r²SCAN+rVV10": 8.8, "HSE06-D3(BJ)": 8.8, "rev-vdW-DF2": 9.1, "RPBE": null, "ωB97M-V": 7.7}, "spread_in_decades": 1.4}]}]}, "states": {"about": "All of these are r²SCAN+rVV10's, unless a key names another method. An atom's number is its place in the cell, and a bonded neighbour is any atom within about 1.3 times the sum of the covalent radii, which at a saddle can be a mere contact. Energies count from the surface before the step, with any arriving gas far away. An imaginary wavenumber is from DFT's curvature along a direction that the optimiser's model gave, so its size is a lower limit. Stiff vibrations are the harmonic ones above 1300 cm⁻¹, of the atoms around the reacting bonds alone. A slab's gap and edges are those of the whole thin slab at its k-points, surface states and underside included, so they aren't the material's own. Those points omit Γ, so they can overstate even the slab's gap, and serve only to compare states. Where a molecule has no bound empty level, its LUMO is a state of its box. The dipole is the whole cell's, and is positive where its positive end is on top.", "in_order": [{"state": "the surface before the step", "is": "a minimum", "lengths_Å": {"P55–Ga40": 2.37, "P55–Ga49": 2.41}, "stiff_vibrations_per_cm": [2390, 2430], "bonded_neighbours_Å": {"Ga40": "P46 2.33, P44 2.34, P34 2.35, P55 2.37", "Ga49": "Cl61 2.17, P59 2.32, P43 2.36, P55 2.41", "P55": "H62 1.41, H64 1.41, Ga40 2.37, Ga49 2.41"}, "bader_charges_e": {"Ga40": 0.92, "Ga49": 1.11, "P55": 0.7}, "gap_eV": {"r²SCAN+rVV10": 1.84, "HSE06-D3(BJ)": 2.28}, "band_edges_from_the_vacuum_eV": {"r²SCAN+rVV10": {"highest_filled": -6.26, "lowest_empty": -4.42}, "HSE06-D3(BJ)": {"highest_filled": -6.53, "lowest_empty": -4.25}}, "dipole_e_Å": -0.3}, {"state": "the arriving gas", "is": "a molecule of HCl", "lengths_Å": {"Cl65–H66": 1.28}, "stiff_vibrations_per_cm": [2972], "bonded_neighbours_Å": {"Cl65": "H66 1.28", "H66": "Cl65 1.28"}, "bader_charges_e": {"Cl65": -0.29, "H66": 0.29}, "homo_lumo_gap_eV": {"r²SCAN+rVV10": 7.77, "HSE06-D3(BJ)": 8.29}}, {"state": "the path's start", "is": "a minimum", "energy_eV": -0.27, "lengths_Å": {"Ga49–Cl65": 5.28, "P55–H66": 3.65, "Cl65–H66": 1.3, "P55–Ga40": 2.36, "P55–Ga49": 2.41}, "stiff_vibrations_per_cm": [2392, 2440, 2737], "bonded_neighbours_Å": {"Ga40": "P46 2.33, P44 2.34, P34 2.35, P55 2.36", "Ga49": "Cl61 2.17, P59 2.32, P43 2.36, P55 2.41", "P55": "H62 1.41, H64 1.41, Ga40 2.36, Ga49 2.41", "Cl65": "H66 1.30", "H66": "Cl65 1.30"}, "bader_charges_e": {"Ga40": 0.92, "Ga49": 1.11, "P55": 0.7, "Cl65": -0.35, "H66": 0.33, "sum over the atoms from the gas": -0.02}, "gap_eV": {"r²SCAN+rVV10": 1.85, "HSE06-D3(BJ)": 2.29}, "dipole_e_Å": -0.42}, {"state": "saddle 1", "is": "a saddle", "energy_eV": 0.36, "lengths_Å": {"Ga49–Cl65": 3.61, "P55–H66": 3.43, "Cl65–H66": 1.3, "P55–Ga40": 2.42, "P55–Ga49": 2.45}, "angles_deg": {"H66–Cl65–Ga49": 96, "P55–Ga49–Cl65": 68, "Cl65–H66–P55": 83, "Ga40–P55–H66": 159, "Ga49–P55–H66": 83}, "imaginary_wavenumber_per_cm": 41, "stiff_vibrations_per_cm": [2331, 2434, 2682], "bonded_neighbours_Å": {"Ga40": "P44 2.33, P46 2.34, P34 2.34, P55 2.42", "Ga49": "P59 2.28, P43 2.36, P55 2.45, Cl61 2.37", "P55": "H62 1.41, H64 1.42, Ga40 2.42, Ga49 2.45", "Cl65": "H66 1.30", "H66": "Cl65 1.30"}, "bader_charges_e": {"Ga40": 0.91, "Ga49": 1.05, "P55": 0.71, "Cl65": -0.36, "H66": 0.34}, "gap_eV": {"r²SCAN+rVV10": 1.76, "HSE06-D3(BJ)": 2.22}, "dipole_e_Å": -0.25, "other_bonds_since_the_reactants": "Ga53–Cl61 formed"}, {"state": "intermediate 1", "is": "a minimum", "lengths_Å": {"Ga49–Cl65": 2.49, "P55–H66": 3.37, "Cl65–H66": 1.35, "P55–Ga40": 2.38, "P55–Ga49": 2.39}, "stiff_vibrations_per_cm": [2111, 2395, 2438], "bonded_neighbours_Å": {"Ga40": "P46 2.32, P44 2.33, P34 2.34, P55 2.38", "Ga49": "P59 2.27, P43 2.32, P55 2.39, Cl65 2.49", "P55": "H62 1.41, H64 1.41, Ga40 2.38, Ga49 2.39", "Cl65": "H66 1.35, Ga49 2.49", "H66": "Cl65 1.35"}, "bader_charges_e": {"Ga40": 0.91, "Ga49": 0.96, "P55": 0.69, "Cl65": -0.37, "H66": 0.39}, "gap_eV": {"r²SCAN+rVV10": 1.83, "HSE06-D3(BJ)": 2.27}, "dipole_e_Å": -0.14, "other_bonds_since_the_reactants": "Ga53–Cl61 formed, and Ga49–Cl61 parted"}, {"state": "saddle 2", "is": "a saddle", "energy_eV": 0.31, "lengths_Å": {"Ga49–Cl65": 2.37, "P55–H66": 1.91, "Cl65–H66": 1.46, "P55–Ga40": 2.43, "P55–Ga49": 2.89}, "angles_deg": {"H66–Cl65–Ga49": 69, "P55–Ga49–Cl65": 78, "Cl65–H66–P55": 161, "Ga40–P55–H66": 150, "Ga49–P55–H66": 52}, "imaginary_wavenumber_per_cm": 382, "stiff_vibrations_per_cm": [2328, 2425], "bonded_neighbours_Å": {"Ga40": "P44 2.33, P46 2.34, P34 2.35, P55 2.43", "Ga49": "P59 2.23, P43 2.28, P55 2.89, Cl65 2.37", "P55": "H62 1.41, H64 1.42, Ga40 2.43, Ga49 2.89", "Cl65": "H66 1.46, Ga49 2.37", "H66": "Cl65 1.46"}, "bader_charges_e": {"Ga40": 0.91, "Ga49": 0.96, "P55": 0.68, "Cl65": -0.41, "H66": 0.29}, "gap_eV": {"r²SCAN+rVV10": 1.82, "HSE06-D3(BJ)": 2.27}, "dipole_e_Å": -0.26, "other_bonds_since_the_reactants": "Ga53–Cl61 formed, and Ga49–Cl61 parted"}, {"state": "the path's end", "is": "a minimum", "energy_eV": -0.38, "lengths_Å": {"Ga49–Cl65": 2.14, "P55–H66": 1.42, "Cl65–H66": 2.73, "P55–Ga40": 2.52, "P55–Ga49": 3.51}, "stiff_vibrations_per_cm": [2365, 2437, 2454], "bonded_neighbours_Å": {"Ga40": "P44 2.32, P46 2.32, P34 2.34, P55 2.52", "Ga49": "Cl65 2.14, P59 2.26, P43 2.31", "P55": "H62 1.41, H64 1.41, H66 1.42, Ga40 2.52", "Cl65": "Ga49 2.14", "H66": "P55 1.42"}, "bader_charges_e": {"Ga40": 0.91, "Ga49": 1.04, "P55": 1.54, "Cl65": -0.57, "H66": -0.44}, "gap_eV": {"r²SCAN+rVV10": 1.81, "HSE06-D3(BJ)": 2.26}, "dipole_e_Å": -0.38, "other_bonds_since_the_reactants": "Ga53–Cl61 formed, and Ga49–Cl61 parted"}, {"state": "the surface after the step", "is": "a minimum", "lengths_Å": {"Ga49–Cl65": 2.13}, "bonded_neighbours_Å": {"Ga40": "P44 2.28, P46 2.28, P34 2.29", "Ga49": "Cl65 2.13, P59 2.25, P43 2.33", "Cl65": "Ga49 2.13"}, "bader_charges_e": {"Ga40": 0.85, "Ga49": 1.06, "Cl65": -0.56}, "gap_eV": {"r²SCAN+rVV10": 1.74, "HSE06-D3(BJ)": 2.22}, "band_edges_from_the_vacuum_eV": {"r²SCAN+rVV10": {"highest_filled": -6.66, "lowest_empty": -4.92}, "HSE06-D3(BJ)": {"highest_filled": -6.96, "lowest_empty": -4.74}}, "dipole_e_Å": -0.64, "other_bonds_since_the_reactants": "Ga53–Cl61 formed, and Ga49–Cl61 parted"}, {"state": "the leaving gas", "is": "a molecule of PH₃", "lengths_Å": {"P55–H66": 1.42}, "stiff_vibrations_per_cm": [2397, 2403, 2404], "bonded_neighbours_Å": {"P55": "H66 1.42, H62 1.42, H64 1.42", "H66": "P55 1.42"}, "bader_charges_e": {"P55": 1.52, "H66": -0.51}, "homo_lumo_gap_eV": {"r²SCAN+rVV10": 6.77, "HSE06-D3(BJ)": 6.92}}]}, "structures": {"about": "Positions in Å of the reacting groups and the atoms that hold them, with the vacuum along +z. The minima and saddles are r²SCAN+rVV10's. The slab is periodic in its plane, so two bonded atoms may be printed a cell apart.", "the path's start": "P34 5.77 1.35 10.03; Ga40 5.76 2.80 11.88; P43 3.84 -1.35 12.01; P44 3.81 4.08 11.93; P46 7.72 4.06 11.97; Ga49 3.60 0.01 13.92; P55 5.41 1.59 13.88; P59 1.89 1.57 14.10; Cl61 3.83 -1.15 15.74; H62 5.10 2.58 14.85; H64 6.62 1.16 14.46; Cl65 7.15 2.08 17.23; H66 7.37 0.85 16.88", "saddle 1": "P34 5.77 1.33 10.04; Ga40 5.76 2.72 11.93; P43 3.80 -1.36 12.06; P44 3.87 4.07 11.85; P46 7.72 4.00 12.01; Ga49 3.30 0.12 13.83; P55 5.35 1.47 13.96; P59 1.88 1.90 13.96; Cl61 1.82 -0.97 15.31; H62 5.10 2.48 14.91; H64 6.58 1.02 14.51; Cl65 4.85 -0.07 17.09; H66 5.98 -0.55 16.67", "saddle 2": "P34 5.77 1.35 10.05; Ga40 5.74 2.77 11.92; P43 3.85 -1.42 11.94; P44 3.80 4.06 11.90; P46 7.71 4.03 11.96; Ga49 3.28 -0.02 13.66; P55 5.56 1.70 14.09; P59 1.89 1.67 14.09; Cl61 0.15 -1.15 15.65; H62 5.01 2.76 14.84; H64 6.89 1.79 14.57; Cl65 4.16 -0.84 15.70; H66 4.99 0.23 15.16", "the path's end": "P34 5.77 1.33 10.06; Ga40 5.76 2.85 11.84; P43 3.83 -1.39 11.98; P44 3.79 4.07 11.92; P46 7.74 4.06 11.92; Ga49 3.20 -0.23 13.87; P55 5.76 2.14 14.25; P59 1.91 1.61 14.10; Cl61 -0.01 -1.16 15.64; H62 4.69 2.76 14.92; H64 6.88 2.68 14.92; Cl65 3.97 -1.08 15.68; H66 5.72 0.85 14.85"}, "notes_on_the_results": {"doubts": ["Another proposed path, which might be lower, came to nothing in DFT. It reacted in another way first.", "At saddle 1 none of the step's own bonds is clearly forming or breaking: each is either well beyond a bond's length or little changed by the unstable mode, in which Cl61 moves most. So it's either a very loose saddle or that of another motion on the way, such as a group's turning. Values that rest on it are this path's, and a better path may lie lower."]}, "run_times": ["search for the lowest product with the learned potential PET-MAD and D3(BJ), 3 runs (62 to 66 atoms): 108 to 197 s each on 16 vCPUs (Intel Xeon).", "r²SCAN+rVV10 relaxation, with the learned potential PET-MAD choosing the steps, 15 runs (60 to 66 atoms): 39 to 210 s each on 16 vCPUs (AMD EPYC, Intel Xeon, Intel Xeon 6975P-C).", "r²SCAN+rVV10 single point, with a search for lower electronic states, 20 runs (60 to 66 atoms): 62 to 399 s each on 16 vCPUs (AMD EPYC, AMD EPYC 9755, Intel Xeon, Intel Xeon 6975P-C).", "r²SCAN+rVV10 relaxation of a molecule in the DFT code, with the learned potential PET-MAD choosing the steps, 4 runs (2 to 4 atoms): 11 to 36 s each on 8 vCPUs (AMD EPYC, AMD EPYC 9755, Intel Xeon).", "r²SCAN+rVV10 single point of a molecule in the DFT code, with a search for lower electronic states, 4 runs (2 to 4 atoms): 14 to 36 s each on 8 vCPUs (AMD EPYC, AMD EPYC 9755, Intel Xeon).", "relaxations with the learned potential PET-MAD and D3(BJ), 2 runs (62 to 64 atoms): 64 to 65 s each on 8 vCPUs (Intel Xeon).", "search for the step's paths with the learned potential PET-MAD and D3(BJ), 2 runs (66 atoms): 4,049 to 5,103 s each on 16 vCPUs (AMD EPYC, Intel Xeon).", "starts for a second search with the learned potential PET-MAD and D3(BJ), 2 runs (66 atoms): 106 to 115 s each on 8 vCPUs (Intel Xeon).", "searches for saddles and their ends with a learned potential, and not DFT, 2 runs (66 atoms): 44 to 136 s each on one shared H100.", "single points on a second search's paths with the learned potential PET-MAD and D3(BJ), 2 runs (66 atoms): 78 to 80 s each on 4 vCPUs (AMD EPYC, Intel Xeon).", "r²SCAN+rVV10 search for saddles and their ends in the DFT code, with the learned potential PET-MAD choosing the steps, 2 runs (66 atoms): 5,443 to 7,164 s each on 16 vCPUs (Intel Xeon).", "first guesses at the step's saddles with the learned potential PET-MAD and D3(BJ) (66 atoms): 140 s on 16 vCPUs (Intel Xeon).", "relaxations with a learned potential, and not DFT (62 atoms): 10 s on one shared H100.", "checks of the proposed structures with the learned potential PET-MAD and D3(BJ) (66 atoms): 24 s on 8 vCPUs (Intel Xeon).", "rev-vdW-DF2 single point of a molecule in the DFT code, with a search for lower electronic states, 2 runs (2 to 4 atoms): 8 to 12 s each on 8 vCPUs (AMD EPYC).", "RPBE single point of a molecule in the DFT code, with a search for lower electronic states, 2 runs (2 to 4 atoms): 5 to 9 s each on 8 vCPUs (AMD EPYC).", "HSE06-D3(BJ) single point of a molecule in the DFT code, with a search for lower electronic states, 2 runs (2 to 4 atoms): 11 to 16 s each on 8 vCPUs (AMD EPYC).", "ωB97M-V single point of a molecule in the DFT code, with a search for lower electronic states, 2 runs (2 to 4 atoms): 29 to 38 s each on 8 vCPUs (AMD EPYC).", "rev-vdW-DF2 single point, with a search for lower electronic states, 3 runs (62 to 66 atoms): 47 to 99 s each on 16 vCPUs (AMD EPYC, Intel Xeon).", "RPBE single point, with a search for lower electronic states, 3 runs (62 to 66 atoms): 46 to 116 s each on 16 vCPUs (AMD EPYC, Intel Xeon).", "HSE06-D3(BJ) single point, with a search for lower electronic states, 3 runs (62 to 66 atoms): 17 to 26 s each on one H100.", "ωB97M-V single point, with a search for lower electronic states, 3 runs (62 to 66 atoms): 37 to 51 s each on one H100.", "r²SCAN+rVV10 force constants by finite differences in the DFT code, 10 runs (62 to 66 atoms): 722 to 1,381 s each on 16 vCPUs (AMD EPYC, AMD EPYC 9755, Intel Xeon, Intel Xeon 6975P-C).", "r²SCAN+rVV10 force constants by finite differences in the DFT code, 2 runs (2 to 4 atoms): 21 to 43 s each on 8 vCPUs (AMD EPYC).", "rev-vdW-DF2 single points on 6 structures in the DFT code, with a search for lower electronic states (66 atoms): 487 s on 16 vCPUs (Intel Xeon 6975P-C).", "RPBE single points on 6 structures in the DFT code, with a search for lower electronic states (66 atoms): 432 s on 16 vCPUs (AMD EPYC 9755).", "HSE06-D3(BJ) single points on 6 structures in the DFT code, with a search for lower electronic states (66 atoms): 99 s on one H100.", "ωB97M-V single points on 6 structures in the DFT code, with a search for lower electronic states (66 atoms): 227 s on one H100."]}